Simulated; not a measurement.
{"formula": "Pd4Ag3Al", "space_group": "I4/mmm", "property": "electric field gradients and quadrupole couplings", "method": {"name": "r²SCAN", "program": "our DFT code", "known_error": "In our tests on 74 crystals, 83 quadrupole couplings of various elements lay typically 10% from the measured ones, and within 25% four times in five, though small ones can be far off."}, "notes": ["The gradients are for atoms at rest. Vzz is the tensor's principal value of largest size. A coupling is the size of eQVzz/h, for the isotope's tabulated quadrupole moment Q (Stone, IAEA, INDC(NDS)-0833, 2021). A site's number counts its element's sites in the structure's order.", "The gradient at Pd is what is left of large parts that cancel. In our repeats of gradients over 0.3 × 10²¹ V/m² that passed our other checks, our DFT code's and VASP's sizes differed by over a quarter at 3 of 36 sites of Pd and 12 of 55 of Pt."], "caution": "Some of these results are doubtful; see the notes after them.", "structure": {"cell": {"a": 4.195, "c": 14.141}, "sites": [["Pd", "8g", 0, 0.5, 0.1167], ["Ag", "2a", 0, 0, 0], ["Ag", "4e", 0, 0, 0.2497], ["Al", "2b", 0, 0, 0.5]], "relaxed_in": "r²SCAN", "starting_structure": "a guess, made by putting other elements into a known structure and scaling its cell"}, "values": {"sites": {"Pd": {"Vzz_1e21_V_per_m2": -4.05, "asymmetry": 0.15, "isotope": "105Pd", "quadrupole_coupling_size_MHz": 64.6, "highest_NQR_line_MHz": 19.3}, "Ag1": {"Vzz_1e21_V_per_m2": -1.26, "asymmetry": 0.0}, "Ag2": {"Vzz_1e21_V_per_m2": -0.69, "asymmetry": 0.0}, "Al": {"Vzz_1e21_V_per_m2": -0.53, "asymmetry": 0.0, "Vzz_axis": "along c", "isotope": "27Al", "quadrupole_coupling_size_MHz": 1.9, "highest_NQR_line_MHz": 0.569}}}, "ground_state": {"method": "r²SCAN", "program": "our DFT code", "energy_above_hull_meV_per_atom": 37, "magnetic_order": "none"}, "notes_on_the_results": {"notes": ["By Löwdin's projections, Al's p orbital along the axis of Vzz holds 0.75 electrons, and the two across it 0.70 each on average. These counts move charge from anions to cations, so they compare only between sites with like neighbours, and to about 0.03 electron. In our tests an imbalance of under 0.2 electron followed the gradient poorly.", "At Pd, Ag1 and Ag2, a coarser mesh of k-points may change the gradient by up to a quarter, or by 0.04 × 10²¹ V/m² where it is small."]}, "run_times": {"this_property": ["Our DFT code, r²SCAN single point with electric field gradients (8 atoms, 3,200 k-points): 15 s on 16 vCPUs (AMD EPYC).", "Our DFT code, r²SCAN single point with electric field gradients (8 atoms, 1,728 k-points): 30 s on 4 vCPUs (AMD EPYC).", "Our DFT code, r²SCAN single point (8 atoms, 800 k-points): 26 s on 4 vCPUs (AMD EPYC).", "Together these used 7.7 vCPU-minutes."]}}